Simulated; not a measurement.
{"series": "The ions of Nb(OEt)ₙ, in the gas", "what_changes": "the number of OEt ligands, n", "about": "These values are gathered from the members' own records, and the series may have further members that aren't given here. A pair of members is compared in the methods that have both. The methods disagree on it if two put it in opposite orders, each by more than any stated margin, and it's otherwise too close to tell if one is within that margin. Signs are counted likewise. A percentage is null where the mean size is within the margin. Agreement between methods doesn't show that they're right.", "quantities": [{"quantity": "the vertical ionisation energy, in eV", "methods_and_checks": ["Single points in PySCF, in a triple-zeta basis with diffuse functions (quadruple zeta for CCSD(T)), on ωB97X-D3(BJ) structures, with a shared spin–orbit shift and, unless the value is vertical, zero-point energy. A member may never have been made. The check that follows covers only the members that are marked as within it. On 24 measured vertical ionisation energies of transition metals' compounds (d⁰ and d¹⁰ halides and oxides, metallocenes and two carbonyls), ωB97M-V is off by a mean of 0.22 eV (2.3%), which passes the limit of 5% that was set beforehand, as do its trends."], "members": [{"member": "Nb(OEt)", "ωB97M-V": 6.4, "PBE0-D3(BJ)": 6.54, "r²SCAN-D4": 6.56, "B2GP-PLYP-D3(BJ)": 6.4, "CCSD(T)": 6.48}, {"member": "Nb(OEt)2", "ωB97M-V": 6.57, "PBE0-D3(BJ)": 6.72, "r²SCAN-D4": 6.92, "B2GP-PLYP-D3(BJ)": 6.64, "CCSD(T)": 6.79}, {"member": "Nb(OEt)3", "ωB97M-V": 5.75, "PBE0-D3(BJ)": 5.47, "r²SCAN-D4": 5.31, "B2GP-PLYP-D3(BJ)": 5.52}, {"member": "Nb(OEt)4", "ωB97M-V": 6.1, "PBE0-D3(BJ)": 5.96, "r²SCAN-D4": 5.73, "B2GP-PLYP-D3(BJ)": 5.73}, {"member": "Nb(OEt)5", "ωB97M-V": 9.47, "PBE0-D3(BJ)": 8.96, "r²SCAN-D4": 8.48, "B2GP-PLYP-D3(BJ)": 9.49}], "agreement": {"margin": 0.05, "all methods": {"on_each_member's_sign": {"agree": 5, "disagree": 0}, "on_each_pair's_order": {"agree": 10, "disagree": 0}}, "PBE0-D3(BJ) against ωB97M-V": {"on_each_member's_sign": {"agree": 5, "disagree": 0}, "on_each_pair's_order": {"agree": 10, "disagree": 0}, "mean_difference": -0.128, "mean_absolute_difference_as_percent_of_the_mean_size": 3.6, "mean_absolute_difference_in_changes_between_members_as_percent_of_their_mean_size": 22.0}, "r²SCAN-D4 against ωB97M-V": {"on_each_member's_sign": {"agree": 5, "disagree": 0}, "on_each_pair's_order": {"agree": 10, "disagree": 0}, "mean_difference": -0.258, "mean_absolute_difference_as_percent_of_the_mean_size": 6.7, "mean_absolute_difference_in_changes_between_members_as_percent_of_their_mean_size": 41.5}, "B2GP-PLYP-D3(BJ) against ωB97M-V": {"on_each_member's_sign": {"agree": 5, "disagree": 0}, "on_each_pair's_order": {"agree": 10, "disagree": 0}, "mean_difference": -0.102, "mean_absolute_difference_as_percent_of_the_mean_size": 2.0, "mean_absolute_difference_in_changes_between_members_as_percent_of_their_mean_size": 14.3}, "CCSD(T) against ωB97M-V": {"on_each_member's_sign": {"agree": 2, "disagree": 0}, "on_each_pair's_order": {"agree": 1, "disagree": 0}, "mean_difference": 0.15, "mean_absolute_difference_as_percent_of_the_mean_size": 2.3, "mean_absolute_difference_in_changes_between_members_as_percent_of_their_mean_size": 82.4}}}, {"quantity": "the adiabatic ionisation energy, in eV", "methods_and_checks": ["Single points in PySCF, in a triple-zeta basis with diffuse functions (quadruple zeta for CCSD(T)), on ωB97X-D3(BJ) structures, with a shared spin–orbit shift and, unless the value is vertical, zero-point energy. A member may never have been made. Each ion has the lowest form that any start reached. Other isomers weren't searched for, and may lie lower. The check that follows covers only the members that are marked as within it. On 23 measured adiabatic ionisation energies of transition metals' compounds (small oxides, carbonyls, Cp compounds and three monofluorides), ωB97M-V is off by a mean of 0.22 eV (2.9%), which passes the limit of 5% that was set beforehand, as do its trends."], "members": [{"member": "Nb(OEt)", "ωB97M-V": 5.98, "PBE0-D3(BJ)": 6.06, "r²SCAN-D4": 6.09, "B2GP-PLYP-D3(BJ)": 5.87, "CCSD(T)": 5.94}, {"member": "Nb(OEt)2", "ωB97M-V": 6.46, "PBE0-D3(BJ)": 6.52, "r²SCAN-D4": 6.45, "B2GP-PLYP-D3(BJ)": 6.43, "CCSD(T)": 6.55}, {"member": "Nb(OEt)3", "ωB97M-V": 5.64, "PBE0-D3(BJ)": 5.38, "r²SCAN-D4": 5.24, "B2GP-PLYP-D3(BJ)": 5.43}, {"member": "Nb(OEt)4", "ωB97M-V": 4.84, "PBE0-D3(BJ)": 4.74, "r²SCAN-D4": 4.67, "B2GP-PLYP-D3(BJ)": 4.54}, {"member": "Nb(OEt)5", "ωB97M-V": 7.97, "PBE0-D3(BJ)": 7.81, "r²SCAN-D4": 7.78, "B2GP-PLYP-D3(BJ)": 8.0}], "agreement": {"margin": 0.05, "all methods": {"on_each_member's_sign": {"agree": 5, "disagree": 0}, "on_each_pair's_order": {"agree": 10, "disagree": 0}}, "PBE0-D3(BJ) against ωB97M-V": {"on_each_member's_sign": {"agree": 5, "disagree": 0}, "on_each_pair's_order": {"agree": 10, "disagree": 0}, "mean_difference": -0.076, "mean_absolute_difference_as_percent_of_the_mean_size": 2.1, "mean_absolute_difference_in_changes_between_members_as_percent_of_their_mean_size": 12.7}, "r²SCAN-D4 against ωB97M-V": {"on_each_member's_sign": {"agree": 5, "disagree": 0}, "on_each_pair's_order": {"agree": 10, "disagree": 0}, "mean_difference": -0.132, "mean_absolute_difference_as_percent_of_the_mean_size": 2.8, "mean_absolute_difference_in_changes_between_members_as_percent_of_their_mean_size": 16.9}, "B2GP-PLYP-D3(BJ) against ωB97M-V": {"on_each_member's_sign": {"agree": 5, "disagree": 0}, "on_each_pair's_order": {"agree": 10, "disagree": 0}, "mean_difference": -0.124, "mean_absolute_difference_as_percent_of_the_mean_size": 2.2, "mean_absolute_difference_in_changes_between_members_as_percent_of_their_mean_size": 11.9}, "CCSD(T) against ωB97M-V": {"on_each_member's_sign": {"agree": 2, "disagree": 0}, "on_each_pair's_order": {"agree": 1, "disagree": 0}, "mean_difference": 0.025, "mean_absolute_difference_as_percent_of_the_mean_size": 1.0, "mean_absolute_difference_in_changes_between_members_as_percent_of_their_mean_size": 27.1}}}, {"quantity": "the adiabatic electron affinity, in eV", "methods_and_checks": ["Single points in PySCF, in a triple-zeta basis with diffuse functions (quadruple zeta for CCSD(T)), on ωB97X-D3(BJ) structures, with a shared spin–orbit shift and, unless the value is vertical, zero-point energy. A member may never have been made. Each ion has the lowest form that any start reached. Other isomers weren't searched for, and may lie lower. The check that follows covers only the members that are marked as within it. On 36 measured adiabatic electron affinities of transition metals' compounds (mostly oxides and carbonyls, with only two halides), ωB97M-V is off by a mean of 0.20 eV (9.8%), which passes the limit of 12% that was set beforehand, as do its trends."], "members": [{"member": "Nb(OEt)", "note": "In the reference determinant of B2GP-PLYP-D3(BJ), Nb(OEt)⁻ is a mixture of spins (⟨S²⟩ is 4.06, against 3.75 for a pure quartet), which makes B2GP-PLYP-D3(BJ) less sure.", "ωB97M-V": 0.71, "PBE0-D3(BJ)": 0.5, "r²SCAN-D4": 0.47, "B2GP-PLYP-D3(BJ)": 0.61, "CCSD(T)": 0.84}, {"member": "Nb(OEt)2", "note": "In the reference determinant of B2GP-PLYP-D3(BJ), Nb(OEt)2⁻ is a mixture of spins (⟨S²⟩ is 2.29, against 2.00 for a pure triplet), which makes B2GP-PLYP-D3(BJ) less sure.", "ωB97M-V": 0.59, "PBE0-D3(BJ)": 0.31, "r²SCAN-D4": 0.25, "B2GP-PLYP-D3(BJ)": 0.4, "CCSD(T)": 0.56}, {"member": "Nb(OEt)3", "note": "In ωB97M-V the anion lies above the neutral and a free electron, so it's at best metastable. In the reference determinant of B2GP-PLYP-D3(BJ), Nb(OEt)3⁻ is a mixture of spins (⟨S²⟩ is 1.25, against 0.75 for a pure doublet), which makes B2GP-PLYP-D3(BJ) less sure.", "ωB97M-V": 0.0, "PBE0-D3(BJ)": 0.11, "r²SCAN-D4": 0.19, "B2GP-PLYP-D3(BJ)": -0.16}, {"member": "Nb(OEt)4", "ωB97M-V": 0.65, "PBE0-D3(BJ)": 0.39, "r²SCAN-D4": 0.46, "B2GP-PLYP-D3(BJ)": 0.53}, {"member": "Nb(OEt)5", "ωB97M-V": 0.73, "PBE0-D3(BJ)": 0.54, "r²SCAN-D4": 0.4, "B2GP-PLYP-D3(BJ)": 0.43}], "agreement": {"margin": 0.05, "all methods": {"on_each_member's_sign": {"agree": 4, "disagree": 1}, "on_each_pair's_order": {"agree": 6, "disagree": 1, "too_close_to_tell": 3}}, "PBE0-D3(BJ) against ωB97M-V": {"on_each_member's_sign": {"agree": 4, "disagree": 0, "too_close_to_tell": 1}, "on_each_pair's_order": {"agree": 9, "disagree": 0, "too_close_to_tell": 1}, "mean_difference": -0.166, "mean_absolute_difference_as_percent_of_the_mean_size": 39.2, "mean_absolute_difference_in_changes_between_members_as_percent_of_their_mean_size": 53.8}, "r²SCAN-D4 against ωB97M-V": {"on_each_member's_sign": {"agree": 4, "disagree": 0, "too_close_to_tell": 1}, "on_each_pair's_order": {"agree": 7, "disagree": 1, "too_close_to_tell": 2}, "mean_difference": -0.182, "mean_absolute_difference_as_percent_of_the_mean_size": 48.1, "mean_absolute_difference_in_changes_between_members_as_percent_of_their_mean_size": 75.9}, "B2GP-PLYP-D3(BJ) against ωB97M-V": {"on_each_member's_sign": {"agree": 4, "disagree": 0, "too_close_to_tell": 1}, "on_each_pair's_order": {"agree": 7, "disagree": 1, "too_close_to_tell": 2}, "mean_difference": -0.174, "mean_absolute_difference_as_percent_of_the_mean_size": 32.5, "mean_absolute_difference_in_changes_between_members_as_percent_of_their_mean_size": 29.7}, "CCSD(T) against ωB97M-V": {"on_each_member's_sign": {"agree": 2, "disagree": 0}, "on_each_pair's_order": {"agree": 1, "disagree": 0}, "mean_difference": 0.05, "mean_absolute_difference_as_percent_of_the_mean_size": 12.3, "mean_absolute_difference_in_changes_between_members_as_percent_of_their_mean_size": 133.3}}}, {"quantity": "the peak of the total cross section for ionisation by electrons, in Å²", "methods_and_checks": ["The binary-encounter-Bethe (BEB) model, on PySCF's Hartree–Fock orbitals with its threshold moved to DFT's ionisation energy, or on G₀W₀'s levels from ωB97X-D3(BJ). Both have core potentials beyond Ne. On 1 measured peak cross section of a transition metal's compound, BEB on Hartree–Fock's levels is off by 0.30 Å² (2.0%), but that is too few to judge."], "members": [{"member": "Nb(OEt)", "BEB on Hartree–Fock's levels": 12.9, "BEB on G₀W₀'s levels": 15.1}, {"member": "Nb(OEt)2", "BEB on Hartree–Fock's levels": 18.9, "BEB on G₀W₀'s levels": 22.0}, {"member": "Nb(OEt)3", "BEB on Hartree–Fock's levels": 25.8, "BEB on G₀W₀'s levels": 29.8}, {"member": "Nb(OEt)4", "BEB on Hartree–Fock's levels": 31.0, "BEB on G₀W₀'s levels": 36.7}, {"member": "Nb(OEt)5", "BEB on Hartree–Fock's levels": 38.1, "BEB on G₀W₀'s levels": 44.2}], "agreement": {"BEB on G₀W₀'s levels against BEB on Hartree–Fock's levels": {"on_each_member's_sign": {"agree": 5, "disagree": 0}, "on_each_pair's_order": {"agree": 10, "disagree": 0}, "mean_difference": 4.22, "mean_absolute_difference_as_percent_of_the_mean_size": 16.7, "mean_absolute_difference_in_changes_between_members_as_percent_of_their_mean_size": 16.6}}}, {"quantity": "the mean static electronic polarisability, in Å³", "methods_and_checks": ["ωB97M-V without its VV10 term, in PySCF, with all electrons in x2c-TZVPPall and diffuse functions. The polarisability is the electronic part alone, from the dipole in small static fields. The check that follows covers only the members that are marked as within it. On 16 measured polarisabilities (of hydrides, halides, three metallocenes and OsO4), ωB97M-V is off by a mean of 0.31 Å³ (3.6%), which passes the limit of 6% that was set beforehand, as do its trends."], "members": [{"member": "Nb(OEt)", "ωB97M-V": 17.6}, {"member": "Nb(OEt)2", "ωB97M-V": 18.2}, {"member": "Nb(OEt)3", "ωB97M-V": 22.4}, {"member": "Nb(OEt)4", "ωB97M-V": 24.2}, {"member": "Nb(OEt)5", "ωB97M-V": 29.2}]}]}